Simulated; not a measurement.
{"fragment": "NH3", "formula": "H3N", "covered_by": "chd*, 3 in the cell, or 1.9 a nm²", "abbreviations": {"chd": "1,3-cyclohexadiene, C6H8"}, "face": "Ru(0001)", "about": "Part of a network of reactions for the thermal atomic layer deposition of Ru on itself. The slab was cut from the crystal at rev-vdW-DF2's lattice (a = 2.711, c = 4.276 Å), and is 6.4 Å thick, with its lowest 50% of atoms held. In rev-vdW-DF2's tests of this slab with Cl, CO and an adatom, a finer k-mesh than the energies' moved an energy of adsorption by up to 0.01 eV (0.5%), a wider cell (where the site was the same) by 0.01 eV (0.6%), and more held layers by 0.07 eV (3.3%), where the percentages are of those energies' mean size.", "method": "Plane-wave PAW DFT in our DFT code. rev-vdW-DF2 made the structures and vibrations, from starts that learned potentials proposed, and r²SCAN+rVV10, optB88-vdW and RPBE are single points on those structures. optB88-vdW is close kin to rev-vdW-DF2, so their agreement shows little. RPBE has no dispersion, so it binds large fragments too weakly, to the slab and to each other. A star marks what is adsorbed. Energies are electronic, with no zero-point energy unless they say so. PET-MAD ran with D3 dispersion. The slab is Ru100, with its lowest 50 atoms held, in a cell of 1.59 nm² by 22.5 Å, with a dipole correction. Its k-mesh is 2×2 shifted for structures and 3×3 shifted for energies, which are extrapolated from a Gaussian smearing of 0.2 eV. Each energy had a search for lower electronic states. rev-vdW-DF2's also tested for a magnet, and the other methods have spin only where it found one. In a bond or a structure the slab's atoms are marked (s) and the layer's (l), and z is from the slab's highest atom under the layer alone. Atoms count as bonded within 1.22 times the sum of their covalent radii plus 0.1 Å, and hollows of different stacking aren't told apart. Wavenumbers are with the slab held still, so by the reduced mass the stretch of a bond to one of its atoms is too low, by up to about half where that atom is much the lighter. The layer is held still too, so the stretch of a heavy atom's bond to one of its light atoms can be several times too low. The layer's copies are spectators, and whatever the equation names is added to them. Every structure has that same count, which stay whole on the slab but are arranged anew, and its energy is taken against the layer alone, as its own search arranged it, which needn't be the lowest way. What is added can squeeze the spectators into the rest of a small cell, which can cost more than on a wide face at this coverage. Only a metal atom that is added, bare or in a complex, may bond to spectators, and not if one of its ligands is their like. Any other bond to one counts as another species, and so as another step. Whether such a layer would form, or last at a process's temperature, isn't tested here.", "the_layer_alone_in_rev-vdW-DF2": {"copies_by_their_bonds": {"C to 1 Ru (×3); C to 2 Ru; H to 1 Ru": 3}}, "known_errors": ["Against 9 binding energies of H, O and small molecules on Ru, Rh and Ir, derived from measurements, the mean absolute error was 0.33 eV (29% of the mean size) in rev-vdW-DF2, 0.49 (43%) in r²SCAN+rVV10, 0.33 (29%) in optB88-vdW and 0.29 (25%) in RPBE. In rev-vdW-DF2, all of them were too strong. RPBE's error is mostly that of NH₃ and two alkanes, which it binds too weakly or not at all. In rev-vdW-DF2, 7 differences between them of over 0.2 eV (0.61 on average) were 25% off, and 100% had the right sign. So rev-vdW-DF2 missed our pass mark (0.2 eV and 25%, with differences under 50% off and 85% right in sign). Trends between faces are barely tested. No measured case had a halogen, a precursor or a large ligand, or was on Mo or a compound.", "That check is of clean faces. Among spectators only two values were checked, water's binding among O on Ru and CO's barrier to burning among O on Rh (with 0.44 of a layer, against the measured 0.5), and the mean absolute error was 0.18 eV (20% of the mean size) in rev-vdW-DF2, 0.33 (37%) in r²SCAN+rVV10, 0.18 (21%) in optB88-vdW and 0.27 (30%) in RPBE. These are too few for a pass.", "A lower arrangement may exist. A fragment that is no step's reactant has seldom had such a start.", "Of 161 random states and tops on covered faces, a search twice as long from another seed found one lower by over 0.1 eV for 29 (18%), by 1.12 eV at most, and only a higher one for 25. It found one for 1 of the 2 that had none.", "In 14 random cases with no spin in the narrower cells, VASP's r²SCAN+rVV10 gave the saddles' heights over their two ends within 0.008 eV of this program's on average (1.0% of their mean size), and 0.04 eV at worst."], "search": "The learned potential PET-MAD relaxed 69 starts, and then 32 changes to the lowest. Another learned potential relaxed the lowest again. DFT relaxed 4 of the proposed structures.", "reaction": "NH3(g) → NH3*", "its_energy_eV": {"covered": {"rev-vdW-DF2": -0.91, "r²SCAN+rVV10": -0.98, "optB88-vdW": -0.93, "RPBE": -0.26, "range": "0.72 eV, 94% of their mean size (0.07 eV without RPBE)", "signs": "agree"}, "clean": {"rev-vdW-DF2": -1.19, "r²SCAN+rVV10": -1.3, "optB88-vdW": -1.17, "RPBE": -0.64}}, "rise_from_the_clean_face_eV": {"rev-vdW-DF2": 0.28, "r²SCAN+rVV10": 0.33, "optB88-vdW": 0.23, "RPBE": 0.38, "range": "0.15 eV, 49% of their mean size (0.10 eV without RPBE)", "signs": "agree"}, "in_rev-vdW-DF2": {"bonded": "N to 1 Ru", "bonded_on_the_clean_face": "N to 1 Ru", "bonds_to_the_slab_Å": {"N1–Ru(s)": [2.21]}, "own_bonds_Å": {"N1–H2": 1.03, "N1–H3": 1.02, "N1–H4": 1.03}, "bader_charge_e": 0.1, "bader_charges_e": {"N1": -1.02, "H2": 0.38, "H3": 0.38, "H4": 0.37}, "work_function_eV": {"the_layer_alone": 3.68, "with_it": 3.51}, "wavenumbers_cm-1": "128 157 180 333 567 586 1114 1557 1577 3288 3401 3420", "to_the_nearest_spectators_Å": ["H3–H(l) 1.93", "H3–H(l) 3.16", "H4–H(l) 3.19"], "structure_Å": "N1 0.00 0.00 2.10; H2 -0.05 1.00 2.32; H3 -0.77 -0.49 2.57; H4 0.90 -0.35 2.45; Ru(s) -0.12 -0.24 -0.09; H(l) -2.22 -1.68 3.00; H(l) -3.17 1.56 2.42; H(l) 2.63 -3.03 2.42"}, "notes": ["Some of the clean face's values are from a cell of another width."], "run_times": ["a search for a fragment's layers with the learned potential PET-MAD (226 atoms): 4,389 s on 16 vCPUs (AMD EPYC).", "anneals by molecular dynamics, and relaxations with a learned potential, and not DFT (142 atoms): 111 s on one shared H100.", "relaxations with a learned potential, and not DFT, 2 runs (142 to 146 atoms): 1 to 2 s each on one shared H100.", "rev-vdW-DF2 relaxation of a slab in our DFT code, 8 runs (142 to 146 atoms): 220 to 1,869 s each on 16 vCPUs (AMD EPYC, Intel Xeon).", "rev-vdW-DF2 single point on a slab in our DFT code, with a search for lower electronic states, 4 runs (142 to 146 atoms): 122 to 2,298 s each on 16 vCPUs (AMD EPYC, Intel Xeon).", "a search for a fragment's poses with the learned potential PET-MAD (104 atoms): 155 s on 16 vCPUs (Intel Xeon).", "a search for a fragment's poses among spectators with the learned potential PET-MAD (146 atoms): 733 s on 16 vCPUs (Intel Xeon).", "r²SCAN+rVV10 single point on a slab in our DFT code, with a search for lower electronic states, 2 runs (142 to 146 atoms): 384 to 486 s each on 16 vCPUs (AMD EPYC).", "optB88-vdW single point on a slab in our DFT code, with a search for lower electronic states, 2 runs (142 to 146 atoms): 143 to 150 s each on 16 vCPUs (Intel Xeon).", "RPBE single point on a slab in our DFT code, with a search for lower electronic states, 2 runs (142 to 146 atoms): 149 to 170 s each on 16 vCPUs (AMD EPYC, Intel Xeon).", "rev-vdW-DF2 force constants of an adsorbate by finite differences in our DFT code (146 atoms): 864 s on 16 vCPUs (AMD EPYC)."]}